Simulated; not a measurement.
{"formula": "Li3TaO4", "space_group": "C2/c", "property": "point defect", "of": {"defect": "F on O's site", "site": ["O", "8f", 0.1956, 0.1249, 0.3678]}, "method": {"name": "r²SCAN supercell at one k-point, searched from several starting structures in PBEsol, corrected for its size, and set against HSE06's band edges", "program": "VASP 6.6.1, with our DFT code for the band edges and the permittivity, and pydefect 0.10.1 for the correction", "known_error": "Twenty donors' levels were 0.15 eV from measured ones on average, but the seven deeper than 0.1 eV were 0.4 off and the worst 1.4; formation energies were 0.5 eV off for Schottky and Frenkel pairs, nearly all in halides, and a like calculation of neutral oxygen vacancies was 0.8 eV off."}, "notes": ["The remaining notes are on the crystal's structure and ground state.", "In a wide-gap oxide of Ti, V, Nb, Ta, Mo or W, the gap in r²SCAN is typically 0 to 15% below the measured edge of absorption, by our tests."], "caution": "Some of these results are doubtful; see the notes after them.", "structure": {"cell": {"a": 8.478, "b": 8.494, "c": 9.28, "beta": 117.06}, "sites": [["Li", "8f", 0.0413, 0.1023, 0.1251], ["Li", "8f", 0.1809, 0.3767, 0.3637], ["Li", "8f", 0.1869, 0.1186, 0.8862], ["Ta", "8f", 0.0796, 0.3583, 0.6248], ["O", "8f", 0.0578, 0.3904, 0.1126], ["O", "8f", 0.0606, 0.1372, 0.6179], ["O", "8f", 0.1657, 0.3762, 0.8625], ["O", "8f", 0.1956, 0.1249, 0.3678]], "relaxed_in": "r²SCAN", "starting_structure": "a measured one from the Crystallography Open Database"}, "values": {"host_band_gap_eV": 6.21, "stable_charges": [1, 0, -1], "further_charges_may_be_stable": true, "transition_levels": [{"charges": "+1/0", "above_valence_band_eV": 4.5, "below_conduction_band_eV": 1.71, "kind": "electron localised at the defect"}, {"charges": "0/-1", "above_valence_band_eV": null, "below_conduction_band_eV": null}], "formation_energy_with_fermi_level_at_valence_band_top_eV": {"+1": -3.51, "0": 0.99, "-1": 6.49}, "formation_energy_with_fermi_level_in_mid_gap_eV": -0.4, "growth_for_these_energies": {"favours_the_defect": "most", "chemical_potentials_from_elements_at_0_K_eV": {"F": -5.06, "O": -4.39}, "in_equilibrium_with": ["solid LiF from the Materials Project", "solid LiTaO₂ (structure by analogy)"]}, "unpaired_electrons": {"+1": 0, "0": 1, "-1": 0}, "capture_of_a_carrier": {"charge_before": 0, "captures": "hole", "zero_phonon_line_eV": 4.5, "relaxation_energy_eV": 1.36, "mean_phonon_energy_meV": 68, "huang_rhys_factor": 19.9, "classical_barrier_to_nonradiative_capture_eV": 1.82, "emission_peak_if_radiative_eV": 3.14, "emission_width_at_300_K_eV": 0.77}}, "ground_state": {"method": "r²SCAN", "program": "our DFT code", "energy_above_hull_meV_per_atom": 0, "magnetic_order": "none"}, "notes_on_the_results": {"notes": ["Charges from +1 to −3 were calculated, in a supercell of 128 atoms whose images lie 9.3 Å apart. There, at one mean-value k-point, away from Γ, VASP relaxed 19 defect structures with PBEsol, and then, with r²SCAN, the best at each charge that the defect held. A relaxation stops, often at its first step in the second functional, once it is predicted to gain under 4 meV more in the first or 8 meV in the second, and that gain is counted. One that runs out of steps may have up to 50 meV left. The size correction (after Kumagai and Oba) uses a static permittivity of 14 to 21 by axis. Of three sites it is on the one that is lowest at a charge of +1, by 0.01 and 0.21 eV in PBEsol. Its other charges were started only there, and on another site its levels may differ. Of the four sites that O has, only three were calculated.", "Aligned by the mean electrostatic potential, HSE06's valence-band top lies 0.76 eV below r²SCAN's, and its conduction-band bottom 0.32 eV above r²SCAN's, whose gap is 5.13 eV with the supercell's settings. These values leave out spin–orbit coupling, which narrows the ground state's gap by 0.05 eV. Unless it is said below, a deep level stays put while those edges move, so its depth changes by that edge's shift.", "At the level (+1/0) the electron is localised on a single Ta (one with 1 F and 5 O neighbours). Its energy is taken from the orbital that it fills, in the distorted cell with that orbital empty, since r²SCAN would spread it out, and moves with the conduction-band bottom from r²SCAN to HSE06. The level (0/−1) isn't settled, since if the localised electron comes out too deep, it comes out too near the conduction band. The crossing (+1/−1) doesn't depend on that, and lies 5.00 eV above the valence-band top.", "At a charge of +1, it has 5 Li at 2.06 to 2.34 Å and 1 Ta at 2.12 Å, where O had 1 Ta at 1.88 Å and 5 Li at 2.04 to 2.22 Å. At a charge of −1, it has 5 Li at 2.04 to 2.28 Å and 1 Ta at 2.24 Å, where O had 1 Ta at 1.88 Å and 5 Li at 2.04 to 2.22 Å. At a charge of −3, it has 5 Li at 2.03 to 2.26 Å and 1 Ta at 2.24 Å, where O had 1 Ta at 1.88 Å and 5 Li at 2.04 to 2.22 Å. At a charge of 0 the defect has the localised electron. 53% of its orbital is on one Ta, with 20% on another Ta and 12% in all on two O nearby. The first Ta's 5 bonds to O, of 1.87 to 2.10 Å, lengthen by between 0.00 and 0.10 Å, and its bond to F, of 2.12 Å, lengthens by 0.05 Å.", "At a charge of 0 the defect can capture a hole from the valence-band top, which frees 4.50 eV. The atoms then move, by 2.5 amu^½ Å in mass-weighted distance, and give 1.36 eV to phonons, so the emission peaks at 3.14 eV. Of that relaxation, 0.38 eV is the correction for the cell's size, mostly for the ions' polarisation beyond it. The motion and its forces are only those within the cell. By the forces that set off that motion, the phonons' mean energy is 68 meV, and so the Huang–Rhys factor is 20. That makes the band 0.72 eV wide at half its height in the cold, and 0.77 eV at 300 K. The two states' parabolas cross 1.8 eV up, which is the classical barrier to capture without light. Any error in HSE06's gap passes into these energies. Stiff modes rule the phonons' mean energy, so the Huang–Rhys factor is a lower bound. The hole is taken from its band's edge, though by this method it first traps itself in this crystal, by 0.82 eV, which would lower the zero-phonon line by as much. In our tests in GaN, this method's emission peaks were 0.15 to 0.9 eV too low.", "At a charge of −3, but for the move of the conduction-band bottom to HSE06's, electrons are bound hardly more deeply than in the perfect crystal, if at all, and may lie on the host. So that charge isn't counted. By this method an electron also traps itself in the perfect crystal, by 1.01 eV, so no more than the rest of its depth binds it to the defect. Whether a charge more negative than −1 is stable isn't known, since that turns on an energy that this method can't give.", "These numbers aren't settled, and are only for information. With the Fermi level at the valence-band top, the formation energy came out at 12.25 eV at a charge of −2 and 17.90 eV at −3. Counted from the valence-band top, the runs put the level (0/−1) at 5.50 eV and the level (−1/−3) at 5.71 eV.", "F₂ and O₂ are taken as no richer than at 1000 K and 1 bar, and all else is at 0 K. With the Fermi level less than 3.51 eV above the valence-band top its energy is below zero, so it would form until it had pushed the Fermi level back.", "The charge 0 may not be stable, since its electron moves with a band edge that may lie far beyond HSE06's. Only the nearest neighbours are listed, so longer bonds may be left out. In such a compound of Ta, HSE06's gap may be too wide as well as too narrow, and the levels' depths err with it. The edges' error also passes into the formation energies of charged states, and of those with a shallow or localised carrier."]}, "run_times": {"this_property": ["Our DFT code, r²SCAN single point (32 atoms, 32 k-points): 11 s on 4 vCPUs (AMD EPYC).", "Our DFT code, HSE06 single point with band energies (32 atoms, 18 k-points, bands at 3 k-points): 64 s on 16 vCPUs (AMD EPYC).", "Our DFT code, r²SCAN single point with band energies (32 atoms, 72 k-points, bands at 4 k-points): 7 s on 16 vCPUs (AMD EPYC).", "Our DFT code, r²SCAN DFPT Γ-point phonons, permittivity and Born charges with their ground state (32 atoms, 32 k-points, further k-points of its own for the field's response): 52 s on 16 vCPUs (AMD EPYC).", "pydefect, finite-size charge corrections, 24 runs: 2 to 5 s each on 4 vCPUs, summing to 74 s.", "Its runs, timed or not, include those on the perfect crystal, and any on an element, but not those behind its hull of competing phases."]}}